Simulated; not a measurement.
{"formula": "Sr2Ni(SeO3)2Cl2", "space_group": "P2_1/c", "property": "shifts of the vibrations at Γ with pressure", "method": {"name": "harmonic modes at Γ, from force constants by displacements in r²SCAN+U, in cells with 2% less and more volume, with the shape and atoms relaxed, in the same magnetic order", "program": "The DFT code, with our own scripts for the modes and their slopes", "known_error": "We haven't tested a magnet's slopes against measurement, but in 14 insulators without moments, half of 62 measured slopes, all under 10 cm⁻¹ per GPa, were met within 0.4."}, "notes": ["A Grüneisen parameter is −d ln ν/d ln V, and a slope is that times the frequency over the bulk modulus, both at zero pressure and 0 K.", "In our tests, two codes' Grüneisen parameters differed by up to 0.15 for lines above 170 cm⁻¹, and mostly by up to 0.4 for those from 90 to 150, and none under 90 was compared. For a line near 90 cm⁻¹ that pressure softens fast, they were −5.9 and −4.4.", "Polar modes are taken at their transverse frequencies.", "The cell's angles change too, so the axes' changes needn't add up to the volume's.", "The remaining notes are on the crystal's structure and ground state.", "In our tests on oxides of divalent Mn or Ni, the gap in r²SCAN with a U was mostly too narrow, by up to 1.8 eV.", "r²SCAN+U can choose the wrong magnetic order, or give one to a crystal that really has none."], "structure": {"cell": {"a": 5.351, "b": 6.466, "c": 13.082, "beta": 111.37}, "sites": [["Sr", "4e", 0.2832, 0.2013, 0.7667], ["Ni", "2a", 0, 0, 0], ["Se", "4e", 0.4212, 0.74, 0.927], ["Cl", "4e", 0.0622, 0.6773, 0.1041], ["O", "4e", 0.1244, 0.6249, 0.3797], ["O", "4e", 0.3835, 0.0778, 0.1056], ["O", "4e", 0.3812, 0.5722, 0.8246]], "relaxed_in": "r²SCAN+U (U = 2.4 eV on Ni)", "starting_structure": "a calculated one from the Materials Project"}, "values": {"highest_mode_slope_cm-1_per_GPa": 5.7, "highest_mode_gruneisen_parameter": 0.39, "least_gruneisen_parameter_of_modes_from_50_cm-1": 0.36, "modes": [{"frequency_cm-1": 62, "symmetry": "Bg", "allowed_in": "Raman", "gruneisen_parameter": 1.1, "slope_cm-1_per_GPa": 1.1, "kinetic_energy_and_motion": "Sr 72%, Se 16%"}, {"frequency_cm-1": 63, "symmetry": "Ag", "allowed_in": "Raman", "gruneisen_parameter": 3.1, "slope_cm-1_per_GPa": 3.4, "kinetic_energy_and_motion": "Sr 68%"}, {"frequency_cm-1": 65, "symmetry": "Bu", "allowed_in": "infrared", "gruneisen_parameter": 4.7, "slope_cm-1_per_GPa": 5.2, "kinetic_energy_and_motion": "Se 35%, O 19%, Cl 18%"}, {"frequency_cm-1": 66, "symmetry": "Au", "allowed_in": "infrared", "gruneisen_parameter": 2.3, "slope_cm-1_per_GPa": 2.5, "kinetic_energy_and_motion": "Se 36%, O 19%, Cl 16%"}, {"frequency_cm-1": 79, "symmetry": "Au", "allowed_in": "infrared", "gruneisen_parameter": 0.5, "slope_cm-1_per_GPa": 0.7, "kinetic_energy_and_motion": "Cl 30%, Sr 23%, O 23%"}, {"frequency_cm-1": 82, "symmetry": "Bg", "allowed_in": "Raman", "gruneisen_parameter": 0.6, "slope_cm-1_per_GPa": 0.8, "kinetic_energy_and_motion": "Cl 35%, O 33%, Se 22%"}, {"frequency_cm-1": 85, "symmetry": "Ag", "allowed_in": "Raman", "gruneisen_parameter": 1.9, "slope_cm-1_per_GPa": 2.8, "kinetic_energy_and_motion": "Sr 45%, O 22%, Se 19%"}, {"frequency_cm-1": 85, "symmetry": "Bu", "allowed_in": "infrared", "gruneisen_parameter": 0.4, "slope_cm-1_per_GPa": 0.6, "kinetic_energy_and_motion": "Sr 38%, Cl 30%"}, {"frequency_cm-1": 92, "symmetry": "Au", "allowed_in": "infrared", "gruneisen_parameter": 2.6, "slope_cm-1_per_GPa": 4.1, "kinetic_energy_and_motion": "Sr 80%"}, {"frequency_cm-1": 94, "symmetry": "Bg", "allowed_in": "Raman", "gruneisen_parameter": 1.6, "slope_cm-1_per_GPa": 2.5, "kinetic_energy_and_motion": "Sr 34%, Cl 26%, O 23%"}, {"frequency_cm-1": 96, "symmetry": "Ag", "allowed_in": "Raman", "gruneisen_parameter": 1.7, "slope_cm-1_per_GPa": 2.9, "kinetic_energy_and_motion": "Sr 75%, Se 16%"}, {"frequency_cm-1": 105, "symmetry": "Bg", "allowed_in": "Raman", "gruneisen_parameter": 2.2, "slope_cm-1_per_GPa": 4.0, "kinetic_energy_and_motion": "Sr 44%, Se 27%, O 23%"}, {"frequency_cm-1": 107, "symmetry": "Ag", "allowed_in": "Raman", "gruneisen_parameter": 0.8, "slope_cm-1_per_GPa": 1.4, "kinetic_energy_and_motion": "Cl 66%, O 21%"}, {"frequency_cm-1": 110, "symmetry": "Au", "allowed_in": "infrared", "gruneisen_parameter": 2.5, "slope_cm-1_per_GPa": 4.6, "kinetic_energy_and_motion": "Ni 28%, Sr 25%, Cl 20%"}, {"frequency_cm-1": 110, "symmetry": "Bu", "allowed_in": "infrared", "gruneisen_parameter": 2.9, "slope_cm-1_per_GPa": 5.5, "kinetic_energy_and_motion": "Sr 46%, O 29%"}, {"frequency_cm-1": 119, "symmetry": "Ag", "allowed_in": "Raman", "gruneisen_parameter": 1.2, "slope_cm-1_per_GPa": 2.5, "kinetic_energy_and_motion": "Se 41%, O 28%, Sr 19%; shifts SeO₃ groups"}, {"frequency_cm-1": 120, "symmetry": "Au", "allowed_in": "infrared", "gruneisen_parameter": 0.7, "slope_cm-1_per_GPa": 1.5, "kinetic_energy_and_motion": "Sr 54%, Cl 21%"}, {"frequency_cm-1": 126, "symmetry": "Bg", "allowed_in": "Raman", "gruneisen_parameter": 1.7, "slope_cm-1_per_GPa": 3.6, "kinetic_energy_and_motion": "Se 43%, O 29%; shifts SeO₃ groups"}, {"frequency_cm-1": 134, "symmetry": "Au", "allowed_in": "infrared", "gruneisen_parameter": 1.8, "slope_cm-1_per_GPa": 4.0, "kinetic_energy_and_motion": "Sr 42%, Cl 22%, Se 17%"}, {"frequency_cm-1": 137, "symmetry": "Ag", "allowed_in": "Raman", "gruneisen_parameter": 1.4, "slope_cm-1_per_GPa": 3.2, "kinetic_energy_and_motion": "Sr 35%, Se 33%, O 28%"}, {"frequency_cm-1": 138, "symmetry": "Bu", "allowed_in": "infrared", "gruneisen_parameter": 0.7, "slope_cm-1_per_GPa": 1.6, "kinetic_energy_and_motion": "Cl 59%, Sr 18%"}, {"frequency_cm-1": 142, "symmetry": "Bu", "allowed_in": "infrared", "gruneisen_parameter": 1.2, "slope_cm-1_per_GPa": 2.8, "kinetic_energy_and_motion": "Sr 52%, Cl 17%"}, {"frequency_cm-1": 142, "symmetry": "Ag", "allowed_in": "Raman", "gruneisen_parameter": 1.7, "slope_cm-1_per_GPa": 4.1, "kinetic_energy_and_motion": "Se 37%, Sr 33%, O 23%"}, {"frequency_cm-1": 149, "symmetry": "Bg", "allowed_in": "Raman", "gruneisen_parameter": 1.6, "slope_cm-1_per_GPa": 4.0, "kinetic_energy_and_motion": "Se 32%, Cl 30%, Sr 24%"}, {"frequency_cm-1": 149, "symmetry": "Au", "allowed_in": "infrared", "gruneisen_parameter": 1.2, "slope_cm-1_per_GPa": 3.1, "kinetic_energy_and_motion": "Cl 38%, O 25%, Ni 15%"}, {"frequency_cm-1": 163, "symmetry": "Bg", "allowed_in": "Raman", "gruneisen_parameter": 1.7, "slope_cm-1_per_GPa": 4.7, "kinetic_energy_and_motion": "Sr 39%, Cl 30%, Se 18%"}, {"frequency_cm-1": 163, "symmetry": "Bu", "allowed_in": "infrared", "gruneisen_parameter": 1.0, "slope_cm-1_per_GPa": 2.8, "kinetic_energy_and_motion": "Ni 41%, O 28%"}, {"frequency_cm-1": 165, "symmetry": "Bu", "allowed_in": "infrared", "gruneisen_parameter": 1.1, "slope_cm-1_per_GPa": 3.0, "kinetic_energy_and_motion": "Cl 46%, Sr 23%, Se 16%"}, {"frequency_cm-1": 173, "symmetry": "Ag", "allowed_in": "Raman", "gruneisen_parameter": 2.37, "slope_cm-1_per_GPa": 7.0, "kinetic_energy_and_motion": "Cl 86%"}, {"frequency_cm-1": 181, "symmetry": "Au", "allowed_in": "infrared", "gruneisen_parameter": 0.65, "slope_cm-1_per_GPa": 2.0, "kinetic_energy_and_motion": "Ni 30%, Se 30%, Cl 21%"}, {"frequency_cm-1": 184, "symmetry": "Au", "allowed_in": "infrared", "gruneisen_parameter": 0.88, "slope_cm-1_per_GPa": 2.8, "kinetic_energy_and_motion": "Cl 38%, O 28%, Ni 19%"}, {"frequency_cm-1": 184, "symmetry": "Bg", "allowed_in": "Raman", "gruneisen_parameter": 2.02, "slope_cm-1_per_GPa": 6.3, "kinetic_energy_and_motion": "Cl 64%, O 17%"}, {"frequency_cm-1": 190, "symmetry": "Ag", "allowed_in": "Raman", "gruneisen_parameter": 1.35, "slope_cm-1_per_GPa": 4.4, "kinetic_energy_and_motion": "Cl 49%, Se 34%, O 16%"}, {"frequency_cm-1": 193, "symmetry": "Bu", "allowed_in": "infrared", "gruneisen_parameter": 1.19, "slope_cm-1_per_GPa": 4.0, "kinetic_energy_and_motion": "Cl 30%, Se 27%, O 26%"}, {"frequency_cm-1": 199, "symmetry": "Ag", "allowed_in": "Raman", "gruneisen_parameter": 1.22, "slope_cm-1_per_GPa": 4.2, "kinetic_energy_and_motion": "O 46%, Cl 37%"}, {"frequency_cm-1": 201, "symmetry": "Bu", "allowed_in": "infrared", "gruneisen_parameter": 1.39, "slope_cm-1_per_GPa": 4.8, "kinetic_energy_and_motion": "O 44%, Se 21%"}, {"frequency_cm-1": 201, "symmetry": "Bg", "allowed_in": "Raman", "gruneisen_parameter": 1.02, "slope_cm-1_per_GPa": 3.5, "kinetic_energy_and_motion": "Cl 57%, Sr 27%"}, {"frequency_cm-1": 202, "symmetry": "Bg", "allowed_in": "Raman", "gruneisen_parameter": 0.82, "slope_cm-1_per_GPa": 2.8, "kinetic_energy_and_motion": "O 51%, Sr 18%, Cl 16%"}, {"frequency_cm-1": 203, "symmetry": "Au", "allowed_in": "infrared", "gruneisen_parameter": 1.34, "slope_cm-1_per_GPa": 4.7, "kinetic_energy_and_motion": "O 53%, Cl 21%, Se 17%; turns SeO₃ groups"}, {"frequency_cm-1": 215, "symmetry": "Au", "allowed_in": "infrared", "gruneisen_parameter": 1.76, "slope_cm-1_per_GPa": 6.5, "kinetic_energy_and_motion": "Ni 56%, Cl 39%"}, {"frequency_cm-1": 216, "symmetry": "Bu", "allowed_in": "infrared", "gruneisen_parameter": 1.39, "slope_cm-1_per_GPa": 5.1, "kinetic_energy_and_motion": "Ni 56%, Cl 30%"}, {"frequency_cm-1": 226, "symmetry": "Au", "allowed_in": "infrared", "gruneisen_parameter": 0.65, "slope_cm-1_per_GPa": 2.5, "kinetic_energy_and_motion": "Ni 43%, O 37%"}, {"frequency_cm-1": 226, "symmetry": "Bu", "allowed_in": "infrared", "gruneisen_parameter": 0.87, "slope_cm-1_per_GPa": 3.4, "kinetic_energy_and_motion": "Ni 49%, O 31%"}, {"frequency_cm-1": 235, "symmetry": "Ag", "allowed_in": "Raman", "gruneisen_parameter": 1.77, "slope_cm-1_per_GPa": 7.1, "kinetic_energy_and_motion": "O 88%; turns SeO₃ groups"}, {"frequency_cm-1": 245, "symmetry": "Bg", "allowed_in": "Raman", "gruneisen_parameter": 1.59, "slope_cm-1_per_GPa": 6.7, "kinetic_energy_and_motion": "O 86%; turns SeO₃ groups"}, {"frequency_cm-1": 254, "symmetry": "Au", "allowed_in": "infrared", "gruneisen_parameter": 1.63, "slope_cm-1_per_GPa": 7.1, "kinetic_energy_and_motion": "O 65%, Ni 26%"}, {"frequency_cm-1": 258, "symmetry": "Bu", "allowed_in": "infrared", "gruneisen_parameter": 1.39, "slope_cm-1_per_GPa": 6.1, "kinetic_energy_and_motion": "O 58%, Ni 30%"}, {"frequency_cm-1": 267, "symmetry": "Ag", "allowed_in": "Raman", "gruneisen_parameter": 1.22, "slope_cm-1_per_GPa": 5.6, "kinetic_energy_and_motion": "O 75%; turns SeO₃ groups"}, {"frequency_cm-1": 272, "symmetry": "Bg", "allowed_in": "Raman", "gruneisen_parameter": 1.34, "slope_cm-1_per_GPa": 6.2, "kinetic_energy_and_motion": "O 71%; turns SeO₃ groups"}, {"frequency_cm-1": 276, "symmetry": "Bu", "allowed_in": "infrared", "gruneisen_parameter": 1.85, "slope_cm-1_per_GPa": 8.7, "kinetic_energy_and_motion": "O 69%, Ni 23%"}, {"frequency_cm-1": 276, "symmetry": "Au", "allowed_in": "infrared", "gruneisen_parameter": 1.57, "slope_cm-1_per_GPa": 7.4, "kinetic_energy_and_motion": "O 58%, Ni 30%"}, {"frequency_cm-1": 393, "symmetry": "Au", "allowed_in": "infrared", "gruneisen_parameter": 0.45, "slope_cm-1_per_GPa": 3.0, "kinetic_energy_and_motion": "O 89%; bends SeO₃ groups"}, {"frequency_cm-1": 397, "symmetry": "Ag", "allowed_in": "Raman", "gruneisen_parameter": 0.43, "slope_cm-1_per_GPa": 2.9, "kinetic_energy_and_motion": "O 90%; bends SeO₃ groups"}, {"frequency_cm-1": 399, "symmetry": "Bg", "allowed_in": "Raman", "gruneisen_parameter": 0.46, "slope_cm-1_per_GPa": 3.2, "kinetic_energy_and_motion": "O 91%; bends SeO₃ groups"}, {"frequency_cm-1": 404, "symmetry": "Ag", "allowed_in": "Raman", "gruneisen_parameter": 0.7, "slope_cm-1_per_GPa": 4.8, "kinetic_energy_and_motion": "O 93%; bends SeO₃ groups"}, {"frequency_cm-1": 405, "symmetry": "Bu", "allowed_in": "infrared", "gruneisen_parameter": 0.44, "slope_cm-1_per_GPa": 3.0, "kinetic_energy_and_motion": "O 88%; bends SeO₃ groups"}, {"frequency_cm-1": 415, "symmetry": "Bg", "allowed_in": "Raman", "gruneisen_parameter": 0.71, "slope_cm-1_per_GPa": 5.0, "kinetic_energy_and_motion": "O 91%; bends SeO₃ groups"}, {"frequency_cm-1": 423, "symmetry": "Au", "allowed_in": "infrared", "gruneisen_parameter": 0.84, "slope_cm-1_per_GPa": 6.1, "kinetic_energy_and_motion": "O 91%; bends SeO₃ groups"}, {"frequency_cm-1": 424, "symmetry": "Bu", "allowed_in": "infrared", "gruneisen_parameter": 0.88, "slope_cm-1_per_GPa": 6.4, "kinetic_energy_and_motion": "O 92%; bends SeO₃ groups"}, {"frequency_cm-1": 498, "symmetry": "Bu", "allowed_in": "infrared", "gruneisen_parameter": 0.72, "slope_cm-1_per_GPa": 6.2, "kinetic_energy_and_motion": "O 77%, Se 18%; bends SeO₃ groups"}, {"frequency_cm-1": 504, "symmetry": "Ag", "allowed_in": "Raman", "gruneisen_parameter": 0.64, "slope_cm-1_per_GPa": 5.5, "kinetic_energy_and_motion": "O 84%, Se 16%; bends SeO₃ groups"}, {"frequency_cm-1": 514, "symmetry": "Bg", "allowed_in": "Raman", "gruneisen_parameter": 0.61, "slope_cm-1_per_GPa": 5.4, "kinetic_energy_and_motion": "O 85%; bends SeO₃ groups"}, {"frequency_cm-1": 522, "symmetry": "Au", "allowed_in": "infrared", "gruneisen_parameter": 0.74, "slope_cm-1_per_GPa": 6.7, "kinetic_energy_and_motion": "O 79%; bends SeO₃ groups"}, {"frequency_cm-1": 671, "symmetry": "Ag", "allowed_in": "Raman", "gruneisen_parameter": 0.38, "slope_cm-1_per_GPa": 4.4, "kinetic_energy_and_motion": "O 83%, Se 17%; stretches Se–O antisymmetrically"}, {"frequency_cm-1": 674, "symmetry": "Bg", "allowed_in": "Raman", "gruneisen_parameter": 0.38, "slope_cm-1_per_GPa": 4.4, "kinetic_energy_and_motion": "O 83%, Se 17%; stretches Se–O antisymmetrically"}, {"frequency_cm-1": 677, "symmetry": "Au", "allowed_in": "infrared", "gruneisen_parameter": 0.39, "slope_cm-1_per_GPa": 4.5, "kinetic_energy_and_motion": "O 83%, Se 17%; stretches Se–O antisymmetrically"}, {"frequency_cm-1": 680, "symmetry": "Bu", "allowed_in": "infrared", "gruneisen_parameter": 0.38, "slope_cm-1_per_GPa": 4.4, "kinetic_energy_and_motion": "O 83%, Se 17%; stretches Se–O antisymmetrically"}, {"frequency_cm-1": 733, "symmetry": "Au", "allowed_in": "infrared", "gruneisen_parameter": 0.36, "slope_cm-1_per_GPa": 4.6, "kinetic_energy_and_motion": "O 85%, Se 15%; stretches Se–O antisymmetrically"}, {"frequency_cm-1": 747, "symmetry": "Bu", "allowed_in": "infrared", "gruneisen_parameter": 0.38, "slope_cm-1_per_GPa": 4.8, "kinetic_energy_and_motion": "O 86%; stretches Se–O"}, {"frequency_cm-1": 748, "symmetry": "Ag", "allowed_in": "Raman", "gruneisen_parameter": 0.39, "slope_cm-1_per_GPa": 5.0, "kinetic_energy_and_motion": "O 84%, Se 16%; stretches Se–O antisymmetrically"}, {"frequency_cm-1": 763, "symmetry": "Bg", "allowed_in": "Raman", "gruneisen_parameter": 0.4, "slope_cm-1_per_GPa": 5.2, "kinetic_energy_and_motion": "O 86%; stretches Se–O"}, {"frequency_cm-1": 829, "symmetry": "Bu", "allowed_in": "infrared", "gruneisen_parameter": 0.41, "slope_cm-1_per_GPa": 5.8, "kinetic_energy_and_motion": "O 88%; stretches Se–O"}, {"frequency_cm-1": 832, "symmetry": "Ag", "allowed_in": "Raman", "gruneisen_parameter": 0.39, "slope_cm-1_per_GPa": 5.5, "kinetic_energy_and_motion": "O 88%; stretches Se–O"}, {"frequency_cm-1": 836, "symmetry": "Bg", "allowed_in": "Raman", "gruneisen_parameter": 0.39, "slope_cm-1_per_GPa": 5.5, "kinetic_energy_and_motion": "O 87%; stretches Se–O"}, {"frequency_cm-1": 841, "symmetry": "Au", "allowed_in": "infrared", "gruneisen_parameter": 0.39, "slope_cm-1_per_GPa": 5.7, "kinetic_energy_and_motion": "O 87%; stretches Se–O"}], "bulk_modulus_GPa": 58, "percent_change_of_axes_for_1_percent_of_volume": {"a": 0.19, "b": 0.34, "c": 0.44}}, "ground_state": {"method": "r²SCAN+U", "program": "dft", "energy_above_hull_meV_per_atom": 0, "magnetic_order": "antiferromagnetic"}, "notes_on_the_results": {"notes": ["A separate calculation of its harmonic spectrum, by frozen waves, found no imaginary mode at its own wavevectors."]}, "run_times": {"this_property": ["r²SCAN+U relaxation in a fixed cell, 9 runs (52 atoms, 50 k-points, spin-polarised): from 65 s (2 steps) to 2.4 min (6 steps) on 16 vCPUs (AMD EPYC), summing to 14 min.", "r²SCAN+U finite-difference Γ-point phonons with their ground state, 3 runs (52 atoms, 12 k-points, spin-polarised): 20 to 52 min each on 16 vCPUs (Intel Xeon), summing to 2.0 h.", "Together these used 36 vCPU-hours."]}}